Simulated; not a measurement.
{"title": "Selective deposition: a molecule's loss from a full layer of AcOH [acetic acid] on amorphous WO₃ with 4.1 OH per nm² (a model of tungsten's native oxide), by H₂ [hydrogen]", "notation": "A star marks what is bound to the surface. Where an atom or a bond is called the face's, it may be the layer's.", "scope": "Only a few sorts of loss were searched, and “the by-product” is whatever leaves the layer. No other isomer of what leaves was searched.", "series": [{"series": "Selective deposition: a molecule's loss from a layer of AcOH [acetic acid] on each surface, by H₂ [hydrogen]", "what_changes": "the surface"}, {"series": "Selective deposition: a molecule's loss from a layer of each inhibitor on amorphous WO₃ with 4.1 OH per nm² (a model of tungsten's native oxide), by H₂ [hydrogen]", "what_changes": "the inhibitor"}, {"series": "Selective deposition: a molecule's loss from a layer of AcOH [acetic acid] on amorphous WO₃ with 4.1 OH per nm² (a model of tungsten's native oxide), by each co-reactant", "what_changes": "the co-reactant"}], "method": {"slab": "The slab is a free film of fixed area, which a learned potential quenched from the melt, gave three split water molecules on top, and annealed. r²SCAN+rVV10 then relaxed it, and found no lower form in three anneals of 2 ps from 700 K. Its lower part is held, and its back is bare. It carries a layer of C₂H₃O₂ from AcOH, held by O–W bonds, in place of some of the face's OH (AcOH + OH* → C₂H₃O₂* + H₂O), with 5 in the cell, or 3.4 per nm². Learned potentials proposed that packing, and it's full by our own criterion. For each sort of loss up to three molecules were tried, from the half that the potential finds better held (or the nearest pairs, for a disulfide), and the easiest is given. A weaker one may go sooner, and the last ones later. For this record DFT relaxed all but the 41 held atoms of the slab's 130 (W₂₄C₁₀H₁₆O₈₀), in a periodic cell of 13.00 by 13.00 Å at 120° (1.46 nm²) that is 30 Å high.", "dft": "Plane-wave PAW DFT, with a cutoff of 540 eV (around which the plane waves fade out), the Γ point alone, Gaussian smearing of 0.01 eV and a dipole correction. Each gas is one molecule in a box, at the same cutoff. Structures were converged on r²SCAN+rVV10's own forces, to 0.03 eV/Å unless a doubt says otherwise, by our optimiser, in which a learned potential only chooses the next point. Each energy is then a single point with a search for lower electronic states, magnetic ones included. The values in HSE06-D3(BJ), optB88-vdW, rev-vdW-DF2 and ωB97M-V are such single points on r²SCAN+rVV10's structures, and not those methods' own minima or saddles.", "search_for_poses": "The bound state is the lowest unreacted one that the searches for reactions met, so only places near the reacting sites were tried.", "search_for_reactions": "The sorts of reaction were chosen by rule, from the molecule's groups and the face's sites. Each was searched with the potential PET-MAD (PET-MAD-S 1.6, learned from r²SCAN without spin), with D3(BJ) added, from many docked starts at a few sites of each kind, by climbing from half-made bonds and by driving them. DFT followed the likeliest paths of the likeliest sorts, going by their tops and by how firmly their products are held. A product is its own path's, where one was joined, and a lower one may lie at another site. No barrier was searched for between the gas, the bound state and a path's own start. A lower path, or another reaction altogether, may exist.", "warnings": "The optimiser's points go through the program's interface for dynamics, which can warn of a trajectory's energy whenever the search jumps to an unrelated structure. A real change of electronic state at a given structure shows against its single point, and is then listed as a doubt.", "states": "All of these are r²SCAN+rVV10's, unless a key names another method. An atom's number is its place in the cell, and a bonded neighbour is any atom within about 1.3 times the sum of the covalent radii, which at a saddle can be a mere contact. An imaginary wavenumber is from DFT's curvature along a direction that the optimiser's model gave, so its size is a lower limit. A slab's gap and edges are those of the whole thin slab at its k-points, surface states and underside included, so they aren't the material's own. Where a molecule has no bound empty level, its LUMO is a state of its box. The dipole is the whole cell's, and is positive where its positive end is on top. Positions are those of the molecule and the atoms that hold it, with the vacuum along +z."}, "known_errors": ["This method's transition states missed our check against measurements: r²SCAN+rVV10 put 18 of 19, mostly of small molecules on silicon and metals, lower against the gas than experiments do, and was off by 0.38 eV on average (76% of their mean size, or 3.7 decades in a rate at 250 °C), and rev-vdW-DF2 by 0.30 eV (59%). A second check judged r²SCAN+rVV10's mean errors by pass marks that we fixed beforehand. Its measurements are mostly of small molecules, and its desorptions mostly of weakly bound ones, near 200 K. The 55 free-energy barriers to desorption from metals were 22% off, mostly too high, which passes, but is no better than guessing one value for all (rev-vdW-DF2 was 30% off, mostly too low, and misses). Without Au and Ag r²SCAN+rVV10's error is 32%, which would miss. The 31 on bare oxides and graphite were 18% off, which passes (rev-vdW-DF2 was 29% off, and misses). The 20 prefactors of desorption were 1.5 decades off, mostly too high, which only just passes, but is no better than guessing one value for all. The 16 free-energy barriers to a first reaction on metals were 26% off, mostly too low, which misses (rev-vdW-DF2 was 26% off, mostly too low, and misses). The 14 free-energy barriers to a layer's decomposition on metals were 51% off, mostly too high, which misses, and is no better than guessing one value for all (rev-vdW-DF2 was 50% off, and misses). The worst was four times too high, in a perfect layer that left its fragments no free site, and 3 more layers gave no value. The 10 chances that a precursor reacts at a collision were 4.2 decades off, too high in 8, which misses, and is no better than guessing one value for all (rev-vdW-DF2 was 4.0 decades off, too high in 8, and misses). About half of those references are our estimates from the dose that saturates a face, whereas the calculation is for its best site. The 12 chances that H₂ or CH₄ reacts at a collision with a metal were 1.6 decades off, too high in 12, which passes (rev-vdW-DF2 was 1.0 decades off, too high in 10, and passes). The 43 full layers' densities were 27% off, which misses. On metals the outcome was right for 42 of 43 molecules that react on heating, and 18 of 27 that leave whole, which misses. Another 5 of its slowest cases hadn't ended. No rate was checked for a precursor of Mo, Ru or Hf, on a native oxide, or for any precursor on a layer.", "Outside the rates, energies are electronic ones, extrapolated to no smearing, with no zero-point, thermal or entropy terms and no spin–orbit coupling. They hold for this slab and coverage, and the slab's size wasn't varied for this case.", "The layer is one small, perfect patch, and its neighbours' rearranging adds noise to every energy. A molecule beside a gap, a step or an earlier loss may go much sooner. One that has made further bonds to the face or to its neighbours, which this layer leaves out, may go much later.", "These are calculated steps on ideal slabs, and no forecast of whether or where a film grows, even where the methods agree. A rule that we built on such steps called 22 of 50 published cases of selective deposition rightly (44%), where always saying “no selectivity” gets 25."], "doubts": ["This is one patch of 1.5 nm² of one glass, whose sites differ from each other and from other patches'. All of its W is W(VI), where a real native oxide has lower oxides and the metal beneath it, which can take or give electrons.", "Some of these results are doubtful; see the notes after them."], "binding": {"reference": "The binding counts from another form of the surface, 0.02 eV below the prepared one in r²SCAN+rVV10, which was met in this search, so that the surface's own rearrangement isn't taken for binding. “The surface alone” below is that form, whose levels and dipole can differ from the prepared one's.", "value": {"quantity": "adsorption energy, which is negative where it binds. With its sign turned it's the barrier to desorption, if none lies in the way of adsorption", "eV": {"r²SCAN+rVV10": -0.11, "HSE06-D3(BJ)": -0.12, "optB88-vdW": -0.16, "rev-vdW-DF2": -0.11, "ωB97M-V": -0.13}, "agreement": "The slab's 5 methods with dispersion agree on the sign, and span 0.05 eV, or 45% of r²SCAN+rVV10's value."}, "held_by": "no bond or hydrogen bond, going by distances", "shortest_distances_Å": {"its H to the face's O": 2.83}, "states": {"the surface alone": {"bonded_neighbours_Å": {"O9": "W24 1.87, W54 1.94", "O11": "W24 1.85, W44 1.98"}, "bader_charges_e": {"O9": -1.05, "O11": -1.05}, "gap_eV": {"r²SCAN+rVV10": 2.01, "HSE06-D3(BJ)": 3.11}, "band_edges_from_the_vacuum_eV": {"r²SCAN+rVV10": {"highest_filled": -7.0, "lowest_empty": -4.99}, "HSE06-D3(BJ)": {"highest_filled": -7.91, "lowest_empty": -4.8}}, "dipole_e_Å": 0.66}, "the free molecule": {"bonded_neighbours_Å": {"H131": "H132 0.74", "H132": "H131 0.74"}, "bader_charges_e": {"H131": 0.0, "H132": 0.0}, "homo_lumo_gap_eV": {"r²SCAN+rVV10": 10.91, "HSE06-D3(BJ)": 11.49}}, "the bound molecule": {"bonded_neighbours_Å": {"O9": "W24 1.87, W54 1.94", "O11": "W24 1.85, W44 1.98", "H131": "H132 0.74", "H132": "H131 0.74"}, "bader_charges_e": {"O9": -1.05, "O11": -1.06, "H131": -0.01, "H132": 0.02, "sum over the atoms from the gas": 0.01}, "gap_eV": {"r²SCAN+rVV10": 2.01, "HSE06-D3(BJ)": 3.11}, "dipole_e_Å": 0.66}}, "vibrations": {"method": "r²SCAN+rVV10, harmonic, with imaginary wavenumbers written as negative", "moving_atoms": "H2", "zero_point_energy_less_the_reactants_eV": 0.05, "wavenumbers_per_cm": [4376, 230, 191, 159, 139, 110]}, "positions_Å": "O9 2.65 3.40 14.43; O11 4.40 4.57 16.05; W24 2.98 5.15 15.01; W44 6.00 5.48 15.32; W54 0.72 3.16 14.55; H131 3.25 1.54 17.12; H132 3.64 1.83 16.55"}, "notes_on_the_binding": ["HSE06-D3(BJ)'s values are less sure, since the program warned of the surface alone and the bound molecule (dispersion reference change)."], "reactions": [{"sort": "the group's replacement by the co-reactant", "equation": "C₂H₃O₂* + H₂ → AcOH + H*", "outcome": "DFT joined no sound path from the reactants to the product. Nor did it find a saddle near the proposed top.", "doubts": ["Some of these results are doubtful; see the notes after them."], "reference": "Its energies count from another form of the surface, 0.02 eV below the prepared one in r²SCAN+rVV10.", "values": [{"quantity": "barrier, from the bound molecule to the constrained top", "eV": {"r²SCAN+rVV10": 1.03, "HSE06-D3(BJ)": 1.02, "optB88-vdW": 1.19, "rev-vdW-DF2": 1.1, "ωB97M-V": 1.2}, "agreement": "The slab's 5 methods with dispersion span 0.18 eV, or 17% of r²SCAN+rVV10's value."}, {"quantity": "energy of the constrained top, from the reactants apart", "eV": {"r²SCAN+rVV10": 0.92, "HSE06-D3(BJ)": 0.9, "optB88-vdW": 1.03, "rev-vdW-DF2": 0.98, "ωB97M-V": 1.07}, "agreement": "The slab's 5 methods with dispersion agree on the sign, and span 0.17 eV, or 18% of r²SCAN+rVV10's value."}, {"quantity": "reaction energy with the by-product in the gas, from the reactants apart", "eV": {"r²SCAN+rVV10": 0.92, "HSE06-D3(BJ)": 0.57, "optB88-vdW": 0.98, "rev-vdW-DF2": 0.79, "ωB97M-V": 0.71}, "agreement": "The slab's 5 methods with dispersion agree on the sign, and span 0.41 eV, or 45% of r²SCAN+rVV10's value."}], "notes": ["HSE06-D3(BJ)'s values are less sure, since the program warned of the surface before the step, the adsorbed complex, the surface after the step and the constrained top (dispersion reference change)."], "states": [{"state": "the constrained top", "lengths_Å": {"H132–O119": 1.27, "H131–W24": 1.93, "H131–H132": 0.94, "O120–W24": 2.01}, "bonded_neighbours_Å": {"W24": "O9 1.84, O11 1.91, O34 1.97, O57 1.97, O94 1.98, O120 2.01, H131 1.93", "O119": "C118 1.25", "O120": "C118 1.30, W24 2.01", "H131": "H132 0.94, W24 1.93", "H132": "H131 0.94"}, "bader_charges_e": {"W24": 3.04, "O119": -1.15, "O120": -1.2, "H131": -0.34, "H132": 0.42}, "gap_eV": {"r²SCAN+rVV10": 2.06, "HSE06-D3(BJ)": 3.14}, "dipole_e_Å": 0.9}, {"state": "the surface after the step", "is": "a minimum", "lengths_Å": {"H131–W24": 1.7}, "bonded_neighbours_Å": {"W24": "H131 1.70, O11 1.83, O57 1.87, O9 1.88, O34 1.97, O94 2.02", "H131": "W24 1.70"}, "bader_charges_e": {"W24": 2.87, "H131": -0.26}, "gap_eV": {"r²SCAN+rVV10": 2.03, "HSE06-D3(BJ)": 3.08}, "band_edges_from_the_vacuum_eV": {"r²SCAN+rVV10": {"highest_filled": -7.06, "lowest_empty": -5.04}, "HSE06-D3(BJ)": {"highest_filled": -7.93, "lowest_empty": -4.85}}, "dipole_e_Å": 0.62, "other_bonds_since_the_reactants": "O94–H95 formed, and H95–O98 parted"}], "positions_Å": {"the constrained top": "O9 2.71 3.33 14.60; O11 4.63 4.58 16.13; W24 3.10 5.06 15.09; O34 4.63 5.75 14.07; O57 2.39 5.98 13.49; O94 1.13 4.99 15.31; C117 3.60 8.24 17.98; C118 3.24 6.89 17.48; O119 3.13 5.92 18.27; O120 3.05 6.73 16.21; H121 3.90 8.18 19.02; H122 2.75 8.91 17.86; H123 4.41 8.63 17.36; H131 2.57 4.37 16.82; H132 2.80 4.97 17.50", "the surface after the step": "O9 2.60 3.33 14.50; O11 4.35 4.79 16.17; W24 3.04 5.10 14.93; O34 4.63 5.86 14.03; O57 2.32 5.95 13.42; O94 1.27 4.64 15.78; H131 2.52 6.42 15.87"}, "notes_on_the_results": {"doubts": ["Its top is no saddle, but a structure on the way that stands in for one, so it's rough.", "By the surface after the step, H95–O98 parted too. The energies include that."]}}], "rates": {"about": "Rates are by transition-state theory, from each named method's energies on r²SCAN+rVV10's structures, with a value for each temperature. The spread is the range of the methods' logarithms. rev-vdW-DF2 and optB88-vdW are close kin, so their agreement shows little. Gases are ideal, with their translation, rigid rotation, symmetry number and spin. Calculated vibrations are r²SCAN+rVV10's harmonic ones, of the whole molecule and of the surface's light atoms that it engages. A small imaginary one counts as real, and any under 50 cm⁻¹ is raised to that. Estimated vibrations come from a rule of ours, which turns a gas's rigid motions into soft vibrations and is fitted to calculated ones, so their prefactors are only typical ones. On 919 calculated states, most of them outside that fit, it misses the free energy's thermal part by 12% on average (about 13-fold in a rate at 280 °C), and by far more with bulky ligands, so it's shifted to match a like calculated state where there is one. Every site is taken to cover 0.2 nm², to match the calculated one, to ignore its neighbours and to trap each molecule that strikes it while it's empty. Desorption follows from that by detailed balance. “At once” marks a constant over kT/h, about 10¹³ s⁻¹, where this theory fails and no spread is given. A reaction's rate is how fast an unreacted site is converted for good, if that were its only reaction. A layer's group that leaves as a molecule counts as lost only once it's in the gas. The rate includes the wait for a molecule, so it can't exceed the collisions, and methods that all reach that limit may still differ on the barrier. Tunnelling, other conformers and a weakly bound molecule's free gliding are left out, so the spread isn't the whole error. These are single steps on an ideal face, and not rates of growth. An estimate of a top's vibrations is raised by 0.15 eV at 500 K, which is the median excess of the calculated ones in like losses.", "celsius": [150, 250, 350, 450], "gas_pressure_Pa": 10, "log10_collisions_with_a_site_per_second": [5.3, 5.2, 5.2, 5.1], "the_whole_molecule": {"vibrations": "calculated", "entropy_of_adsorption_J_per_mol_K_at_250_C_and_1_bar": -71, "desorption": {"log10_prefactor_per_second_at_250_C": 12.7, "arrhenius_activation_energy_eV_at_250_C": {"r²SCAN+rVV10": 0.02, "rev-vdW-DF2": 0.02, "optB88-vdW": 0.06, "HSE06-D3(BJ)": 0.03, "ωB97M-V": 0.04}, "log10_rate_constant_per_second": {"r²SCAN+rVV10": [12.5, 12.5, 12.5, 12.5], "rev-vdW-DF2": [12.4, 12.5, 12.5, 12.5], "optB88-vdW": [11.9, 12.1, 12.2, 12.2], "HSE06-D3(BJ)": [12.3, 12.4, 12.4, 12.4], "ωB97M-V": [12.2, 12.3, 12.4, 12.4], "spread": [0.6, 0.4, 0.3, 0.3]}}, "log10_share_of_sites_taken_if_it_did_not_react": {"r²SCAN+rVV10": [-7.2, -7.3, -7.4, -7.4], "rev-vdW-DF2": [-7.2, -7.3, -7.3, -7.4], "optB88-vdW": [-6.6, -6.9, -7.0, -7.1], "HSE06-D3(BJ)": [-7.0, -7.2, -7.2, -7.3], "ωB97M-V": [-6.9, -7.1, -7.2, -7.2], "spread": [0.6, 0.4, 0.4, 0.3]}}, "reactions": [{"equation": "C₂H₃O₂* + H₂ → AcOH + H*", "note": "A constrained structure stands in for its transition state, so its rate is rough.", "vibrations": "calculated and estimated", "over_its_transition_state_from_the_bound_molecule": {"log10_prefactor_per_second_at_250_C": 10.2, "arrhenius_activation_energy_eV_at_250_C": {"r²SCAN+rVV10": 1.0, "rev-vdW-DF2": 1.07, "optB88-vdW": 1.16, "HSE06-D3(BJ)": 0.99, "ωB97M-V": 1.17}, "log10_rate_constant_per_second": {"r²SCAN+rVV10": [-1.8, 0.5, 2.0, 3.2], "rev-vdW-DF2": [-2.6, -0.1, 1.5, 2.7], "optB88-vdW": [-3.6, -1.0, 0.8, 2.1], "HSE06-D3(BJ)": [-1.6, 0.6, 2.1, 3.3], "ωB97M-V": [-3.8, -1.1, 0.7, 2.0], "spread": [2.2, 1.7, 1.4, 1.3]}}, "log10_chance_that_a_colliding_molecule_reacts_before_it_leaves": {"r²SCAN+rVV10": [-14.3, -12.0, -10.5, -9.4], "rev-vdW-DF2": [-15.0, -12.6, -11.0, -9.8], "optB88-vdW": [-15.5, -13.1, -11.4, -10.1], "HSE06-D3(BJ)": [-13.9, -11.8, -10.3, -9.2], "ωB97M-V": [-16.0, -13.4, -11.7, -10.4], "spread": [2.1, 1.6, 1.4, 1.2]}, "log10_rate_per_site_per_second": {"r²SCAN+rVV10": [-9.0, -6.8, -5.3, -4.2], "rev-vdW-DF2": [-9.7, -7.4, -5.8, -4.6], "optB88-vdW": [-10.3, -7.9, -6.2, -5.0], "HSE06-D3(BJ)": [-8.7, -6.6, -5.1, -4.0], "ωB97M-V": [-10.7, -8.2, -6.5, -5.2], "spread": [2.0, 1.6, 1.4, 1.2]}}]}, "notes_on_the_results": {"doubts": ["The layer is crowded, in that its weakest molecule gains 0.4 eV less than a lone one in r²SCAN+rVV10. Any one molecule's loss can relieve that, so a fast loss may only thin the layer.", "D3's coefficients for W switch near these structures, by a step of about 0.13 eV for each such atom, so HSE06-D3(BJ)'s values are less sure."]}, "run_times": ["r²SCAN+rVV10 relaxation, with the learned potential PET-MAD choosing the steps, 8 runs (124 to 132 atoms): 298 to 1,772 s each on 16 vCPUs (AMD EPYC, Intel Xeon).", "r²SCAN+rVV10 single point, with a search for lower electronic states, 7 runs (124 to 132 atoms): 110 to 370 s each on 16 vCPUs (AMD EPYC, Intel Xeon).", "r²SCAN+rVV10 relaxation of a molecule in the DFT code, with the learned potential PET-MAD choosing the steps, 2 runs (2 to 8 atoms): 13 to 25 s each on 8 vCPUs (AMD EPYC, Intel Xeon).", "r²SCAN+rVV10 single point of a molecule in the DFT code, with a search for lower electronic states, 2 runs (2 to 8 atoms): 18 to 89 s each on 8 vCPUs (AMD EPYC, Intel Xeon).", "search for the step's paths with the learned potential PET-MAD and D3(BJ) (132 atoms): 4,825 s on 32 vCPUs (AMD EPYC).", "r²SCAN+rVV10 search for saddles and their ends in the DFT code, with the learned potential PET-MAD choosing the steps (132 atoms): 8,756 s on 16 vCPUs (AMD EPYC).", "search for the lowest product with the learned potential PET-MAD and D3(BJ) (132 atoms): 881 s on 32 vCPUs (AMD EPYC).", "r²SCAN+rVV10 search near a path's top in the DFT code, with the learned potential PET-MAD choosing the steps (132 atoms): 1,423 s on 16 vCPUs (Intel Xeon).", "rev-vdW-DF2 single point, with a search for lower electronic states, 4 runs (124 to 132 atoms): 59 to 178 s each on 16 vCPUs (AMD EPYC, Intel Xeon).", "optB88-vdW single point, with a search for lower electronic states, 4 runs (124 to 132 atoms): 59 to 128 s each on 16 vCPUs (AMD EPYC, Intel Xeon).", "HSE06-D3(BJ) single point, with a search for lower electronic states, 4 runs (124 to 132 atoms): 554 to 931 s each on 16 vCPUs (AMD EPYC, Intel Xeon).", "ωB97M-V single point, with a search for lower electronic states, 4 runs (124 to 132 atoms): 2,044 to 3,078 s each on 16 vCPUs (AMD EPYC, Intel Xeon).", "anneals by molecular dynamics, and relaxations with a learned potential, and not DFT (124 atoms): 60 s on one shared H100.", "rev-vdW-DF2 single point of a molecule in the DFT code, with a search for lower electronic states, 2 runs (2 to 8 atoms): 10 to 66 s each on 8 vCPUs (AMD EPYC, Intel Xeon).", "optB88-vdW single point of a molecule in the DFT code, with a search for lower electronic states, 2 runs (2 to 8 atoms): 10 to 69 s each on 8 vCPUs (AMD EPYC, Intel Xeon).", "HSE06-D3(BJ) single point of a molecule in the DFT code, with a search for lower electronic states, 2 runs (2 to 8 atoms): 9 to 22 s each on 8 vCPUs (AMD EPYC, Intel Xeon).", "ωB97M-V single point of a molecule in the DFT code, with a search for lower electronic states, 2 runs (2 to 8 atoms): 25 to 139 s each on 8 vCPUs (AMD EPYC, Intel Xeon).", "r²SCAN+rVV10 force constants by finite differences in the DFT code, 3 runs (124 to 132 atoms): 291 to 713 s each on 16 vCPUs (AMD EPYC, Intel Xeon).", "r²SCAN+rVV10 force constants by finite differences in the DFT code, 2 runs (2 to 8 atoms): 25 to 728 s each on 8 vCPUs (AMD EPYC, Intel Xeon)."]}